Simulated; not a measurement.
{"formula": "CaMnO2", "space_group": "Pmmn", "property": "magnetocrystalline anisotropy and orbital moments", "method": {"name": "r²SCAN with spin–orbit coupling, in the projected form, by second variation", "program": "dft", "known_error": "On insulators with first-row d³ or high-spin d⁵ ions in our tests, it missed the measured anisotropy by up to 0.35 meV per magnetic atom. On eight of those in the DFT code, second variation missed by up to 0.13 meV, which was half of that crystal's measured value, and gave the wrong sign for one with a tiny anisotropy. r²SCAN has no unique form for spins that can tilt. On 60 random magnets with small cells, in the DFT code but with older PAW data and coarser k-meshes, the spin–orbit part in its multicollinear form, which we trust less, differed from the projected form's by a median of 21%, and had the other sign for 6. In the projected form, second variation came within 10% of self-consistent runs for 56 of the 58 of those that had both."}, "notes": ["Spin–orbit coupling is added to the collinear state by second variation. In r²SCAN the spin moments within atomic spheres are Mn ±4.21 μB. This calculation leaves out the U, so its moments and gap differ from the ground state's. Without spin–orbit coupling, and on a rough k-mesh, the gap is about 2.5 eV.", "The anisotropy is for 0 K, and includes the dipolar energy. We haven't tested the orbital moments against measurements.", "The remaining notes are on the crystal's structure and ground state.", "In our tests on oxides of divalent Mn or Ni, the gap in r²SCAN with a U was mostly too narrow, by up to 1.8 eV.", "r²SCAN+U can choose the wrong magnetic order, or give one to a crystal that really has none."], "values": {"anisotropy_constant_MJ_per_m3": 0.029, "anisotropy_energy_meV_per_magnetic_atom": 0.0089, "easy_axis": "[0.97 1 0]", "hard_axis": "[1 −0.47 0]", "direction_is_clear_of_the_known_error": false, "orbital_moments_μB": {"spins along [0.97 1 0]": {"Mn": 0.002}, "spins along c": {"Mn": 0.002}}}, "structure": {"origin_choice": 2, "cell": {"a": 3.247, "b": 4.674, "c": 6.484}, "sites": [["Ca", "2a", 0.25, 0.25, 0.1342], ["Mn", "2a", 0.25, 0.25, 0.6211], ["O", "2b", 0.25, 0.75, 0.1346], ["O", "2b", 0.25, 0.75, 0.6089]], "relaxed_in": "r²SCAN+U (U = 1.7 eV on Mn)", "starting_structure": "a calculated one from the Materials Project"}, "ground_state": {"method": "r²SCAN+U", "program": "dft", "energy_above_hull_meV_per_atom": 19, "magnetic_order": "antiferromagnetic"}, "notes_on_the_results": {"notes": ["In the calculated order, spins are opposed in 2/3 of the Mn–Mn pairs at 3.25 Å and in all at 4.67 Å. The real crystal's pattern can be another.", "The easiest direction comes out as [0.97 1 0]. Spins along c cost 0.0089 meV per magnetic atom more, and along [1 −0.47 0], the hardest, 0.1167. The barrier between the first two is K = 0.0290 MJ/m³. K is less than semilocal functionals usually miss by in an insulator, so which direction is easier isn't settled. The order has less symmetry than the crystal, and these directions are for one of its domains.", "In meV per magnetic atom, the energy along c less that along [0.97 1 0] is made of −0.0106 from spin–orbit coupling in second variation and +0.0196 from the dipolar fields between the atoms (without a sample's shape). Half the change in each element's spin–orbit energy is Ca −0.0011, Mn −0.0111, O +0.0012. That splits what two elements cause together equally between them, and would add up to the first part if second order were exact.", "Orbital moments are means over a site's atoms, projected on orthogonalised (Löwdin) atomic orbitals, in second variation, and positive where parallel to the atom's spin.", "The dipolar part is summed over the spin density of the run without spin–orbit coupling. It leaves out each atom's field on itself, taking an atom to be all the points that lie nearest to it. With touching spheres as the atoms, it would be +0.0210 meV per magnetic atom, in place of +0.0196.", "In its projected form, r²SCAN sees the spin density only along the direction that is being tested, so a tilt of the spins away from that direction has no exchange field.", "The finest k-mesh has 384 points, with a smearing of 0.05 eV. The directions are compared by their free energies at that smearing. The PAW data and the cutoff, of 594 eV, are the defaults of the DFT code."]}, "run_times": {"this_property": ["r²SCAN single point (16 atoms, 48 k-points, spin-polarised): 23 s on 4 vCPUs (Intel Xeon).", "NumPy and SciPy, dipolar sum over the spin density: 11 s on 4 vCPUs (Intel Xeon).", "r²SCAN single point with force-theorem magnetic anisotropy, continued from the converged state, 2 runs (16 atoms, 48 k-points, spin-polarised): 52 s and 4.3 min (384-point k-mesh for the non-self-consistent bands) on 4 vCPUs (Intel Xeon).", "Together these used 23 vCPU-minutes."]}}